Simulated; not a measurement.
{"formula": "HfTiN", "space_group": "Cmmm", "property": "surface energy and work function", "of": {"face": "(0 1 0)", "terminations": ["half a plane of Hf, with Hf at 0.63 Å beneath it as cut", "half a plane of Hf, with Ti2N2 at 1.57 Å beneath it as cut"]}, "method": {"name": "r²SCAN on a slab", "program": "dft", "known_error": "In our r²SCAN tests, work functions were 0.2 eV too low on average and up to 0.7 (37 faces of 16 crystals), and five elements' mean surface energies within 21% of measurement; compounds' are untested."}, "notes": ["The surface stress is rough: in our test on one face of a metal, it went from 0.8 to 1.9 N/m with the mesh and the thickness.", "The cut leaves half of one plane on each side, and a face that ends in a whole plane can have very different values.", "The slab's two sides differ, so its energy and stress are their means, and any pair of numbers is in the order of the terminations.", "The slab is bare and stoichiometric. A learned potential (PET-OMat) chose its cut and starting positions, from which r²SCAN relaxed it, with its middle held. A reconstruction may have been missed, and no other thickness was tried.", "The values leave out spin–orbit coupling."], "structure": {"cell": {"a": 7.005, "b": 7.522, "c": 3.144}, "sites": [["Hf", "4i", 0, 0.2916, 0], ["Ti", "4h", 0.1986, 0, 0.5], ["N", "2a", 0, 0, 0], ["N", "2c", 0.5, 0, 0.5]], "relaxed_in": "r²SCAN", "starting_structure": "a calculated one from the Open Quantum Materials Database", "slab": {"atoms": 48, "thickness_A": 15.0, "surface_cell": {"a": 3.14, "b": 14.01, "gamma": 90.0}}}, "values": {"mean_surface_energy_J_per_m2": 2.53, "work_function_eV": [3.82, 3.47], "mean_tensile_surface_stress_averaged_over_directions_N_per_m": 2.7, "outer_atoms_move_out_from_slab_middle_A": [{"Hf": -0.19}, {"Hf": -0.15}]}, "ground_state": {"method": "r²SCAN", "program": "dft", "energy_above_hull_meV_per_atom": 19, "magnetic_order": "none"}, "notes_on_the_results": {"notes": ["The cut breaks 36.3 Hf–Ti (3.04 to 3.06 Å), 11.4 Hf–N (2.19 to 2.22 Å) and 6.8 Hf–Hf (3.13 to 3.56 Å) bonds per nm², for the two new faces together.", "Another cut of this face gives 2.39 J/m², as the mean of its two sides.", "Another cut of this face gives 2.8 J/m²."]}, "run_times": {"this_property": ["The learned potential PET-OMat, first guess at the structure, which DFT may not use (6 atoms): 15 s on 4 vCPUs (AMD EPYC).", "The learned potential PET-OMat, screening and relaxations of candidate slabs, 3 runs (at most 112 atoms): from 31 s (1 face) to 2.6 min (13 faces) on 16 vCPUs (AMD EPYC), summing to 3.8 min.", "r²SCAN relaxation in a fixed cell, 6 runs (cell with vacuum): from 23 s (24 atoms, 60 k-points, 5 steps) to 2.4 min (36 atoms, 48 k-points, 7 steps) on 16 vCPUs, summing to 7.9 min.", "r²SCAN relaxation in a fixed cell (48 atoms, 36 k-points, cell with vacuum, 6 steps): 7 s on one H100 GPU.", "r²SCAN single point, 3 runs: from 40 s (6 atoms, 2,736 k-points) to 4.0 min (24 atoms, 144 k-points, cell with vacuum) on 4 vCPUs, summing to 5.8 min.", "r²SCAN single point, 9 runs: from 16 s (6 atoms, 2,592 k-points) to 2.5 min (36 atoms, 108 k-points, cell with vacuum) on 16 vCPUs, summing to 10 min.", "r²SCAN single point (48 atoms, 72 k-points, cell with vacuum): 6 s on one H100 GPU.", "Together these used 6.2 vCPU-hours and 13 s of an H100.", "These runs were for 7 cuts of its faces together."]}}